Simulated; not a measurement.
{"formula": "Y5InAl2", "space_group": "I4/mcm", "property": "electric field gradients and quadrupole couplings", "method": {"name": "r²SCAN", "program": "dft", "known_error": "These runs use the DFT code's usual PAW data, as the ground state did."}, "notes": ["The gradients are for atoms at rest. Vzz is the tensor's principal value of largest size. A coupling is the size of eQVzz/h, for the isotope's tabulated quadrupole moment Q (Stone, IAEA, INDC(NDS)-0833, 2021). A site's number counts its element's sites in the structure's order.", "Spin–orbit coupling is left out, which can move the gradients at and beside In. In our tests it moved some heavy elements' by next to nothing, and Bi's in Bi₂Se₃ by over half.", "The gradients are those of the magnetic state, whose order, uneven filling of the orbitals or slight distortion can give a site a gradient or an asymmetry that the structure's symmetry forbids. Where it makes a site's atoms differ, the largest is given. An NQR line leaves out the hyperfine field of that order, which would split it."], "caution": "Some of these results are doubtful; see the notes after them.", "values": {"sites": {"Y1": {"Vzz_1e21_V_per_m2": 9.08, "asymmetry": 0.0}, "Y2": {"Vzz_1e21_V_per_m2": 1.94, "asymmetry": 0.15}, "In": {"Vzz_1e21_V_per_m2": 2.67, "asymmetry": 0.0, "isotope": "115In", "quadrupole_coupling_size_MHz": 49.8, "highest_NQR_line_MHz": 8.29}, "Al": {"Vzz_1e21_V_per_m2": 0.99, "asymmetry": 0.49, "Vzz_axis": "at right angles to c (towards a neighbouring Al)", "isotope": "27Al", "quadrupole_coupling_size_MHz": 3.51, "highest_NQR_line_MHz": 1.01}}}, "structure": {"cell": {"a": 7.887, "c": 14.349}, "sites": [["Y", "4c", 0, 0, 0], ["Y", "16l", 0.1681, 0.6681, 0.145], ["In", "4a", 0, 0, 0.25], ["Al", "8h", 0.3787, 0.8787, 0]], "relaxed_in": "r²SCAN", "starting_structure": "a calculated one from the Alexandria database"}, "ground_state": {"method": "r²SCAN", "program": "dft", "energy_above_hull_meV_per_atom": 0, "magnetic_order": "ferromagnetic", "kind_of_order_is_decided_in_this_method": false}, "notes_on_the_results": {"notes": ["By Löwdin's projections in the DFT code, Al's p orbital along the axis of Vzz holds 0.80 electrons, and the two across it 0.95 each on average. These counts move charge from anions to cations, so they compare only between sites with like neighbours, and to about 0.03 electron. In our tests an imbalance of under 0.2 electron followed the gradient poorly.", "At Y1, Y2 and In, a coarser mesh of k-points may change the gradient by up to a quarter, or by 0.04 × 10²¹ V/m² where it is small.", "The remaining notes are on the crystal's structure and ground state.", "DFT often gives a metal weak moments that the real one lacks, so this one's may not be real."]}, "run_times": {"this_property": ["r²SCAN single point with electric field gradients (16 atoms, 432 k-points, spin-polarised): 4.0 min on 4 vCPUs (Intel Xeon).", "r²SCAN single point with electric field gradients on a coarser k-mesh as a check (16 atoms, 200 k-points, spin-polarised): 3.0 min on 4 vCPUs (Intel Xeon).", "r²SCAN single point, 2 runs (16 atoms, 200 k-points, spin-polarised): 36 to 89 s each on 16 vCPUs (AMD EPYC).", "Together these used 61 vCPU-minutes."]}}